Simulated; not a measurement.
{"formula": "W2Mn3Si", "space_group": "R-3m", "property": "orbital make-up of the electronic states", "method": {"name": "r²SCAN, with Löwdin's projections of the states", "program": "our DFT code", "known_error": "In our tests on 61 crystals, our DFT code and VASP agreed within 0.05 eV on a centre and 1 point on a share nine times in ten, but another choice of orbitals often changes a share by 10 to 60% of itself, and typically moves a centre by 0.1 eV, or by 0.3 for an early metal's d and 0.7 for a metal's p."}, "notes": ["Our DFT code projects the states on free atoms' orbitals, made orthogonal by Löwdin's method, and our own script averages over energy, so counts and shares are approximate.", "A shell's centre is the mean energy of the middle 80% of its filled states, over all its element's atoms, and its marks are the means around their 10% and 90% points. Its count includes its share of the bonds, so a formally empty shell has one too.", "Energies are from the Fermi level, and states are counted down to −12 eV, or −17 for W 5d and Si 3p. A shell may have gaps between its marks, so its centre is a mean and needn't be a level. Weight in a distant band can pull a mark far out, and the centre too.", "Densities of states are of both spins, and are converged to about 5%, except beside narrow peaks and in dips. Those at the Fermi level are averaged over about 0.1 eV, so beside a steep edge they take in its tail.", "The rest of the states lies in shells that aren't named, such as most elements' outer s, or in no orbital, as between the atoms. Most metals' empty p shells aren't projected on, so their neighbours' counts and shares take in part of that weight.", "These states are calculated without spin–orbit coupling, which would split W 5d.", "The remaining notes are on the crystal's structure and ground state.", "r²SCAN can give a metal moments that are too large, or that the real one lacks, and can choose the wrong order."], "structure": {"cell": {"a": 4.761, "c": 11.652}, "sites": [["W", "6c", 0, 0, 0.3748], ["Mn", "9d", 0.5, 0, 0.5], ["Si", "3a", 0, 0, 0]], "relaxed_in": "r²SCAN", "starting_structure": "a calculated one from the Alexandria database"}, "values": {"filled_shells": {"W 5d": {"electrons_per_atom": 5.0, "centre_eV": -2.75, "lower_mark_eV": -5.4, "upper_mark_eV": -0.7}, "Mn 3d": {"electrons_per_atom": 5.9, "centre_eV": -2.25, "lower_mark_eV": -4.6, "upper_mark_eV": -0.6}, "Si 3p": {"electrons_per_atom": 3.0, "centre_eV": -4.64, "lower_mark_eV": -6.8, "upper_mark_eV": -1.7}}, "states_at_the_fermi_level_per_eV_per_atom": 0.56, "mean_states_per_eV_per_atom_in_ranges_from_the_fermi_level": {"−1.5 to 0 eV": 1.04, "−0.3 to 0 eV": 0.86, "0 to 0.3 eV": 0.51, "0 to 1.5 eV": 0.69}, "shares_at_the_fermi_level_percent": {"Mn 3d": 53, "W 5d": 35, "Si 3p": 3, "the rest": 10}, "states_at_the_fermi_level_per_eV_per_atom_of_its_element": {"W 5d": 0.59, "Mn 3d": 0.6, "Si 3p": 0.085}}, "ground_state": {"method": "r²SCAN", "program": "our DFT code", "energy_above_hull_meV_per_atom": 50, "magnetic_order": "antiferromagnetic"}, "notes_on_the_results": {"notes": ["Within 1.5 eV of the Fermi level the density of states, per eV and atom and averaged over about 0.1 eV, is highest (1.43) at −1.10 eV. Within 1.5 eV of the Fermi level it is lowest (0.44) at +0.10 eV."]}, "run_times": {"this_property": ["Our DFT code, r²SCAN single point with density of states (12 atoms, 9×9×9 k-mesh, 16×16×16 k-mesh for the density of states, spin-polarised): 36 s on 16 vCPUs (AMD EPYC)."]}}